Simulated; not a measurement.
{"formula": "LaNi4Si", "space_group": "Cmmm", "property": "surface energy and work function", "of": {"face": "(0 1 0)", "terminations": ["Ni, with 2 Ni at 0.76 Å beneath it as cut", "LaSi, with Ni at 1.30 Å beneath it as cut"]}, "method": {"name": "r²SCAN on a slab", "program": "dft", "known_error": "In our r²SCAN tests, work functions were 0.2 eV too low on average and up to 0.7 (37 faces of 16 crystals), and five elements' mean surface energies within 21% of measurement; compounds' are untested."}, "notes": ["The slab has no spin, so any moment that Ni would take up at the face is left out.", "The surface stress is rough: in our test on one face of a metal, it went from 0.8 to 1.9 N/m with the mesh and the thickness.", "The cut breaks 33.9 La–Ni (2.81 to 3.14 Å), 19.4 Ni–Si (2.37 to 2.43 Å) and 4.8 Ni–Ni (2.60 Å) bonds per nm², for the two new faces together.", "The slab's two sides differ, so its energy and stress are their means, and any pair of numbers is in the order of the terminations.", "The slab is bare and stoichiometric. A learned potential (PET-OMat) chose its cut and starting positions, from which r²SCAN relaxed it, with its middle held. A reconstruction may have been missed, and no other thickness was tried."], "values": {"mean_surface_energy_J_per_m2": 1.71, "work_function_eV": [5.0, 2.77], "mean_tensile_surface_stress_averaged_over_directions_N_per_m": 1.5, "outer_atoms_move_out_from_slab_middle_A": [{"Ni": -0.32}, {"La": 0.01, "Si": -0.16}]}, "structure": {"cell": {"a": 5.213, "b": 8.218, "c": 3.957}, "sites": [["La", "2a", 0, 0, 0], ["Ni", "4f", 0.25, 0.25, 0.5], ["Ni", "4i", 0, 0.342, 0], ["Si", "2c", 0.5, 0, 0.5]], "relaxed_in": "r²SCAN", "starting_structure": "a calculated one from the Materials Project", "slab": {"atoms": 24, "thickness_A": 16.4, "surface_cell": {"a": 3.96, "b": 5.21, "gamma": 90.0}}}, "ground_state": {"method": "r²SCAN", "program": "dft", "energy_above_hull_meV_per_atom": 0, "magnetic_order": "none"}, "notes_on_the_results": {"notes": ["Another cut of this face gives 1.74 J/m²."]}, "run_times": {"this_property": ["The learned potential PET-OMat, first guess at the structure, which DFT may not use (6 atoms): 9 s on 4 vCPUs (Intel Xeon).", "The learned potential PET-OMat, screening and relaxations of candidate slabs, 3 runs (at most 112 atoms): from 44 s (1 face) to 2.0 min (12 faces) on 16 vCPUs, summing to 3.7 min.", "r²SCAN relaxation in a fixed cell, 4 runs (cell with vacuum): from 34 s (24 atoms, 64 k-points, 4 steps) to 1.7 min (48 atoms, 36 k-points, 5 steps) on 16 vCPUs (AMD EPYC), summing to 4.2 min.", "r²SCAN single point, 8 runs: from 12 s (6 atoms, 2,448 k-points) to 1.7 min (24 atoms, 168 k-points, cell with vacuum) on 16 vCPUs (AMD EPYC), summing to 5.5 min.", "Together these used 3.6 vCPU-hours.", "These runs were for 4 cuts of its faces together."]}}